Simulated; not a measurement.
{"step": "RhF2* → RhF* + F*", "face": "Rh(111)", "about": "Part of a network of reactions for the thermal atomic layer deposition of Rh on itself. The slab was cut from the crystal at rev-vdW-DF2's lattice (a = 3.811 Å), and is 6.6 Å thick, with its lowest 50% of atoms held. In rev-vdW-DF2's tests of this slab with Cl, CO and an adatom, a finer k-mesh than the energies' moved an energy of adsorption by up to 0.01 eV (0.6%), a wider cell (where the site was the same) by 0.04 eV (2.1%), and more held layers by 0.06 eV (3.0%), where the percentages are of those energies' mean size. The clean slab has no moment in rev-vdW-DF2, but r²SCAN+rVV10 has a magnetic state that is 3 meV an atom lower, which isn't used.", "method": "Plane-wave PAW DFT in our DFT code. rev-vdW-DF2 made the structures and vibrations, from starts that learned potentials proposed, and r²SCAN+rVV10, optB88-vdW and RPBE are single points on those structures. optB88-vdW is close kin to rev-vdW-DF2, so their agreement shows little, and RPBE has no dispersion, so it binds large fragments too weakly. A star marks what is adsorbed. Each fragment is alone in its cell on a clean face, where a film that grows is crowded and rough. Energies are electronic, with no zero-point energy unless they say so. The slab is Rh64, with its lowest 32 atoms held, in a cell of 1.01 nm² by 22.5 Å, with a dipole correction. Its k-mesh is 2×2 shifted for structures and 3×3 shifted for energies, which are extrapolated from a Gaussian smearing of 0.2 eV. Each energy had a search for lower electronic states. rev-vdW-DF2's also tested for a magnet, and the other methods have spin only where it found one. Wavenumbers are with the slab held still, so by the reduced mass the stretch of a bond to one of its atoms is too low, by up to about half where that atom is much the lighter. Reactants and products are each at their lowest found, and apart, from runs that aren't among those timed here. Atoms count as bonded within 1.22 times the sum of their covalent radii plus 0.1 Å, and hollows of different stacking aren't told apart.", "search": "The learned potential PET-MAD began 18 scans and 40 guesses with the bonds half made, and refined the lowest, which it also tried at 24 other places. Another learned potential climbed from 32 copies of the lowest tops. DFT tried 2 of the lowest paths, and a lower one may exist. Moves between sites and conformers are taken to be faster than the step. One calculator jumped between all these structures, which is the likely cause of any warning on its trajectory's energy.", "known_errors": ["Against 15 barriers of small molecules on Ru, Rh, Ir and NiAl, derived from measurements (three are those of functionals that match molecular beams, one of them RPBE), the mean absolute error was 0.41 eV (46% of the mean size) in rev-vdW-DF2, 0.50 (55%) in r²SCAN+rVV10, 0.35 (39%) in optB88-vdW and 0.16 (18%) in RPBE. On average rev-vdW-DF2 put the 7 from the gas 0.56 eV (77%) too low, the 5 splittings on the surface 0.29 eV (31%) too low and the 3 recombinations 0.28 eV (22%) too high. In rev-vdW-DF2, 29 differences between them of over 0.2 eV (0.87 on average) were 58% off, and 86% had the right sign. So rev-vdW-DF2 missed our pass mark (0.2 eV and 25%, with differences under 50% off and 85% right in sign). RPBE met it. Trends between faces are barely tested. No measured case had a halogen, a precursor or a large ligand, or was on Mo or a silicide.", "In all 26 whole reactions that were checked against tabulated enthalpies (of metal halides, carbonyls and RuO₄), all four methods put the way from the gaseous precursor to the film too far uphill, by a mean 1.6 to 1.9 eV a molecule (47% to 57% of the mean size). Their spread doesn't show this error, and how it's shared among the steps is unknown.", "A random 162 steps were searched again on PET-MAD alone, about three times as hard and from another seed. In rev-vdW-DF2 its top was over 0.1 eV lower (about 14% of a typical barrier) in 24, and that much higher in 11. Only 10 of the lower ones were converged saddles that lead to the products, and those were at most 0.5 eV lower.", "As a test of the program alone, VASP made r²SCAN+rVV10 single points on the same structures for 1099 steps of smaller fragments without spin. Its barriers differed from our DFT code's by a mean 0.004 eV (0.6% of their mean size), and by at most 0.03."], "outcome": "On the lowest proposed path DFT found no saddle, and its start relaxed straight to the products. The top is no stationary point: DFT relaxed it with its reacting coordinates held where PET-MAD's path was highest, and with springs on any other bond within the adsorbate that was about to part.", "top_above_the_reactants_eV": {"r²SCAN+rVV10": 0.61, "optB88-vdW": 0.46, "RPBE": 0.21}, "reaction_energy_eV": {"rev-vdW-DF2": 0.21, "r²SCAN+rVV10": 0.34, "optB88-vdW": 0.28, "RPBE": 0.1, "range": "0.24 eV, 103% of their mean size (0.13 eV without RPBE)", "signs": "agree"}, "rates": {"about": "By transition-state theory, at kT/h over the highest in free energy of the top and the two sides, with no tunnelling, diffusion or count of equivalent paths. Where two fragments meet, a constant is per site, and is to be multiplied by both coverages. The adsorbate's atoms vibrate harmonically on a rigid slab, with imaginary modes and those under 50 cm⁻¹ raised to that, which understates the entropy of what is loosely bound.", "°C": [200, 300, 400], "forward": {"rev-vdW-DF2_zero_point_change_to_the_top_eV": -0.03, "rev-vdW-DF2_prefactor_over_the_top_at_300_°C_per_s": "4.3e+13", "log10_rate_constant_per_s": {"rev-vdW-DF2": [9.6, 10.4, 10.9], "r²SCAN+rVV10": [7.4, 8.5, 9.3], "optB88-vdW": [9.0, 9.9, 10.4], "RPBE": [11.7, 12.0, 12.3], "range": [4.3, 3.5, 3.0], "range_without_RPBE": [2.2, 1.9, 1.6]}}, "backward": {"rev-vdW-DF2_zero_point_change_to_the_top_eV": 0.0, "rev-vdW-DF2_prefactor_over_the_top_at_300_°C_per_s": "5.0e+12", "log10_rate_constant_per_s": {"rev-vdW-DF2": [10.8, 11.1, 11.3], "r²SCAN+rVV10": [9.9, 10.4, 10.7], "optB88-vdW": [10.9, 11.2, 11.4], "RPBE": [11.6, 11.8, 11.9], "range": [1.7, 1.4, 1.2], "range_without_RPBE": [1.0, 0.8, 0.7]}}}, "in_rev-vdW-DF2": {"apart": {"RhF2*": "Rh to 4 Rh; F to 1 Rh (×2)", "RhF*": "Rh to 3 Rh", "F*": "F to 3 Rh"}, "along_the_path": {"top": {"eV_against_the_top_on_the_structures_mesh": 0.0, "parting_Rh1–F2_Å": 3.54, "bonded": "Rh to 3 Rh; F to 1 Rh"}, "after": {"eV_against_the_top_on_the_structures_mesh": -0.02, "parting_Rh1–F2_Å": 3.1, "bonded": "Rh to 3 Rh; F to 1 Rh"}}, "at_the_top": {"bonds_to_the_slab_Å": {"Rh1–Rh(s)": [2.43, 2.44, 2.44], "F2–Rh(s)": [1.96]}, "own_bonds_Å": {"Rh1–F3": 1.87}, "bader_charge_e": -0.67, "bader_charges_e": {"Rh1": 0.45, "F2": -0.58, "F3": -0.53}, "work_function_eV": {"clean": 5.43, "with_it": 6.38}, "d_band_centre_of_the_bonded_atoms_when_clean_eV": -1.77, "largest_move_of_a_slab_atom_Å": 0.12, "wavenumbers_cm-1": "56i 50 56 64 112 118 179 454 604", "structure_Å": "Rh1 0.00 0.00 1.83; F2 -3.26 1.38 1.93; F3 0.11 -0.05 3.69; Rh(s) -1.45 -0.80 0.03; Rh(s) -0.03 1.66 0.04; Rh(s) 1.42 -0.81 0.03; Rh(s) -2.75 1.59 0.05"}}, "notes": ["Another path has a saddle in rev-vdW-DF2, at +0.29 eV from this top."], "run_times": ["a search for a fragment's poses with the learned potential PET-MAD (67 atoms): 339 s on 16 vCPUs (AMD EPYC).", "a search for a step's saddles with the learned potential PET-MAD (67 atoms): 481 s on 16 vCPUs (AMD EPYC).", "rev-vdW-DF2 search for a saddle and its ends in our DFT code, with the learned potential PET-MAD choosing the steps (67 atoms): 1,239 s on 16 vCPUs (AMD EPYC).", "rev-vdW-DF2 relaxation of a slab in our DFT code (64 atoms): 27 s on 16 vCPUs (AMD EPYC).", "rev-vdW-DF2 single point on a slab in our DFT code, with a search for lower electronic states, 3 runs (64 to 67 atoms): 21 to 359 s each on 16 vCPUs (AMD EPYC).", "r²SCAN+rVV10 single point on a slab in our DFT code, with a search for lower electronic states, 2 runs (64 to 67 atoms): 103 to 218 s each on 16 vCPUs (AMD EPYC).", "optB88-vdW single point on a slab in our DFT code, with a search for lower electronic states, 2 runs (64 to 67 atoms): 43 to 66 s each on 16 vCPUs (AMD EPYC).", "RPBE single point on a slab in our DFT code, with a search for lower electronic states, 2 runs (64 to 67 atoms): 26 to 47 s each on 16 vCPUs (AMD EPYC).", "searches for saddles and their ends with a learned potential, and not DFT (67 atoms): 12 s on one shared H100.", "rev-vdW-DF2 force constants of an adsorbate by finite differences in our DFT code (67 atoms): 287 s on 16 vCPUs (AMD EPYC)."]}